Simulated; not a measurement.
{"formula": "LaSn3", "space_group": "Pm-3m", "property": "orbital make-up of the electronic states", "method": {"name": "r²SCAN, with Löwdin's projections of the states", "program": "our DFT code", "known_error": "In our tests on 61 crystals, our DFT code and VASP agreed within 0.05 eV on a centre and 1 point on a share nine times in ten, but another choice of orbitals often changes a share by 10 to 60% of itself, and typically moves a centre by 0.1 eV, or by 0.3 for an early metal's d and 0.7 for a metal's p."}, "notes": ["Our DFT code projects the states on free atoms' orbitals, made orthogonal by Löwdin's method, and our own script averages over energy, so counts and shares are approximate.", "A shell's centre is the mean energy of the middle 80% of its filled states, over all its element's atoms, and its marks are the means around their 10% and 90% points. Its count includes its share of the bonds, so a formally empty shell has one too.", "Energies are from the Fermi level, and states are counted down to −12 eV, or −17 for La 5d, Sn 5s and Sn 5p. A shell may have gaps between its marks, so its centre is a mean and needn't be a level. Weight in a distant band can pull a mark far out, and the centre too.", "Densities of states are of both spins, and are converged to about 5%, except beside narrow peaks and in dips. Those at the Fermi level are averaged over about 0.1 eV, so beside a steep edge they take in its tail.", "The rest of the states lies in shells that aren't named, such as most elements' outer s, or in no orbital, as between the atoms. Most metals' empty p shells aren't projected on, so their neighbours' counts and shares take in part of that weight.", "The d shell of La is wide enough to take in part of the neighbours' states, so its weight in the filled states and at the Fermi level can be too high.", "The f shell of La is empty in the free atom, so its count is mixed in from other states, and its weight in the filled states and at the Fermi level depends much on the projection.", "These states are calculated without spin–orbit coupling, which would split Sn 5p.", "The remaining notes are on the crystal's structure and ground state.", "r²SCAN puts grey tin, the reference for Sn, about 0.1 eV per atom too far below white tin, the metal (against the real difference in Mehl et al., arXiv:2010.07168). So a metal's formation energy can be about 0.1 eV too high for each Sn atom, as our fit to measured intermetallics also finds, with a wide scatter. That changes its energy above the hull only where elemental Sn is a competing phase."], "structure": {"cell": {"a": 4.801}, "sites": [["La", "1a", 0, 0, 0], ["Sn", "3c", 0, 0.5, 0.5]], "relaxed_in": "r²SCAN", "starting_structure": "a measured one from the Crystallography Open Database"}, "values": {"filled_shells": {"La 5d": {"electrons_per_atom": 2.4, "centre_eV": -2.95, "lower_mark_eV": -7.5, "upper_mark_eV": -0.7}, "La 4f": {"electrons_per_atom": 0.2, "centre_eV": -1.16, "lower_mark_eV": -4.3, "upper_mark_eV": -0.1}, "Sn 5s": {"electrons_per_atom": 1.5, "centre_eV": -7.06, "lower_mark_eV": -9.4, "upper_mark_eV": -2.8}, "Sn 5p": {"electrons_per_atom": 2.4, "centre_eV": -2.75, "lower_mark_eV": -7.1, "upper_mark_eV": -0.7}}, "states_at_the_fermi_level_per_eV_per_atom": 0.71, "mean_states_per_eV_per_atom_in_ranges_from_the_fermi_level": {"−1.5 to 0 eV": 0.46, "−0.3 to 0 eV": 0.58, "0 to 0.3 eV": 0.57, "0 to 1.5 eV": 0.62}, "shares_at_the_fermi_level_percent": {"Sn 5p": 57, "La 5d": 18, "Sn 5s": 11, "La 4f": 9, "the rest": 4}, "states_at_the_fermi_level_per_eV_per_atom_of_its_element": {"La 5d": 0.52, "La 4f": 0.26, "Sn 5s": 0.099, "Sn 5p": 0.54}}, "ground_state": {"method": "r²SCAN", "program": "our DFT code", "energy_above_hull_meV_per_atom": 3, "magnetic_order": "none"}, "notes_on_the_results": {"notes": ["Within 1.5 eV of the Fermi level the density of states, per eV and atom and averaged over about 0.1 eV, is highest (0.89) at +0.55 eV. Within 1.5 eV of the Fermi level it is lowest (0.23) at −0.60 eV."]}, "run_times": {"this_property": ["Our DFT code, r²SCAN single point with density of states (4 atoms, 8×8×8 k-mesh, 14×14×14 k-mesh for the density of states): 11 s on 4 vCPUs (AMD EPYC)."]}}